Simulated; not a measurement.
{"formula": "Rb4Ce3PuS8", "space_group": "R-3m", "property": "orbital make-up of the electronic states", "method": {"name": "r²SCAN+rVV10, with Löwdin's projections of the states", "program": "our DFT code", "known_error": "In our tests on 61 crystals, our DFT code and VASP agreed within 0.05 eV on a centre and 1 point on a share nine times in ten, but another choice of orbitals often changes a share by 10 to 60% of itself, and typically moves a centre by 0.1 eV, or by 0.3 for an early metal's d and 0.7 for a metal's p."}, "notes": ["Our DFT code projects the states on free atoms' orbitals, made orthogonal by Löwdin's method, and our own script averages over energy, so counts and shares are approximate.", "A shell's centre is the mean energy of the middle 80% of its filled states, over all its element's atoms, and its marks are the means around their 10% and 90% points. Its count includes its share of the bonds, so a formally empty shell has one too.", "Energies are from the valence-band top, and states are counted down to −12 eV, or −17 for Rb 4p, Ce 5d, Pu 6d and S 3p. A shell may have gaps between its marks, so its centre is a mean and needn't be a level. Weight in a distant band can pull a mark far out, and the centre too.", "In reality the 5f states of Pu are much changed by spin–orbit coupling and by correlation, which are left out, so their figures are only a rough guide.", "The shares of the highest filled and the lowest empty state are means over any states that are degenerate with them. Those within 0.3 eV can differ, since a flatter band nearby can outweigh that state.", "The rest of the states lies in shells that aren't named, such as most elements' outer s, or in no orbital, as between the atoms. Most metals' empty p shells aren't projected on, so their neighbours' counts and shares take in part of that weight.", "The d shells of Ce and Pu are wide enough to take in part of the neighbours' states, so their weight in the filled states can be too high.", "These states are calculated without spin–orbit coupling, which would split Ce 4f and Rb 4p.", "The remaining notes are on the crystal's structure and ground state.", "r²SCAN leaves the 4f electron of trivalent Ce at the Fermi level, which can make an insulator a metal. A partly filled 4f shell has several states in r²SCAN, and a calculation can end in one that is up to 0.1 eV per atom above the lowest.", "A partly filled 5f shell has several states in r²SCAN, and a calculation can end in one that is up to 0.1 eV per atom above the lowest, with another gap and another ranking of the magnetic orders.", "r²SCAN puts the filled 5f levels of plutonium too high and the empty ones too low, so the real gap may be much wider than r²SCAN's.", "r²SCAN+rVV10 can choose the wrong magnetic order, or give one to a crystal that really has none."], "caution": "The crystal's structure or ground state is in some doubt; see the notes after the results.", "values": {"filled_shells": {"Rb 4p": {"electrons_per_atom": 6.0, "centre_eV": -11.87, "lower_mark_eV": -12.5, "upper_mark_eV": -11.6}, "Ce 5d": {"electrons_per_atom": 1.7, "centre_eV": null, "lower_mark_eV": null, "upper_mark_eV": -2.8}, "Ce 4f": {"electrons_per_atom": 1.2, "centre_eV": -0.33, "lower_mark_eV": -2.6, "upper_mark_eV": 0.0}, "Pu 6d": {"electrons_per_atom": 2.0, "centre_eV": null, "lower_mark_eV": null, "upper_mark_eV": -2.9}, "Pu 5f": {"electrons_per_atom": 5.3, "centre_eV": -1.17, "lower_mark_eV": -2.7, "upper_mark_eV": -0.6}, "S 3p": {"electrons_per_atom": 4.8, "centre_eV": -3.08, "lower_mark_eV": -4.0, "upper_mark_eV": -2.4}}, "shares_within_0.3_eV_of_the_valence_band_top_percent": {"Ce 4f": 98, "Pu 5f": 1}, "shares_within_0.3_eV_of_the_conduction_band_bottom_percent": {"Pu 5f": 84, "Ce 4f": 6, "S 3p": 5, "Ce 5d": 3, "the rest": 2}, "shares_of_the_highest_filled_state_percent": {"Ce 4f": 100}, "shares_of_the_lowest_empty_state_percent": {"Pu 5f": 86, "Ce 5d": 6, "Ce 4f": 4, "S 3p": 3, "the rest": 1}, "other_spins_edge_below_the_valence_band_top_eV": 2.11, "other_spins_edge_above_the_conduction_band_bottom_eV": 0.64, "top_and_bottom_have_opposite_spins": false}, "structure": {"cell": {"a": 8.447, "c": 22.766}, "sites": [["Rb", "3a", 0, 0, 0], ["Rb", "9e", 0.5, 0, 0], ["Ce", "9d", 0.5, 0, 0.5], ["Pu", "3b", 0, 0, 0.5], ["S", "6c", 0, 0, 0.2333], ["S", "18h", 0.1646, 0.8354, 0.5659]], "relaxed_in": "r²SCAN+rVV10", "starting_structure": "a calculated one from the Alexandria database"}, "ground_state": {"method": "r²SCAN+rVV10", "program": "our DFT code", "energy_above_hull_meV_per_atom": 0, "magnetic_order": "ferromagnetic", "kind_of_order_is_decided_in_this_method": false}, "notes_on_the_results": {"notes": ["Part of Ce 5d lies far down, among the s bands, which pull its lower mark down to −12.7 eV, and can pull its centre too, which comes out at −4.37 eV, so neither is given as a value.", "Part of Pu 6d lies far down, among the s bands, which pull its lower mark down to −13.0 eV, and can pull its centre too, which comes out at −5.23 eV, so neither is given as a value.", "The highest energy at which Rb 4p holds most of the states is −11.34 eV, and the next band begins 6.60 eV above that.", "The remaining notes are on the crystal's structure and ground state.", "The ground state's moments on plutonium are the spins alone, without the orbital moments that spin–orbit coupling brings. The real moments on plutonium, and their order, may be quite different, or they may vanish.", "The magnetic order is undecided, since the lowest states are too close to rank with confidence.", "A distortion to a lower symmetry strains the crystal by up to 0.2%, which is averaged out in the structure that is given."]}, "run_times": {"this_property": ["Our DFT code, r²SCAN+rVV10 single point with density of states (16 atoms, 100 k-points, 8×8×8 k-mesh for the density of states, spin-polarised): 4.5 min on 16 vCPUs (AMD EPYC)."]}}